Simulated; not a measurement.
{"formula": "Rb2Tl2SnCl6", "space_group": "C2/m", "property": "band gap", "method": {"name": "HSE06, without phonons or spin–orbit coupling, but for the values that name the coupling", "program": "dft", "known_error": "In our tests on ten halides of Tl or Pb, HSE06 without spin–orbit coupling missed the measured gap by 0.3 eV on average, either way."}, "notes": ["The change that spin–orbit coupling makes to the gap is from HSE06 made self-consistent with it.", "In our tests on five halides of Tl or Pb, HSE06's gap with the coupling was 0.4 to 1.0 eV narrower than the measured one.", "Coordinates of k are in the reciprocal axes of the conventional cell."], "values": {"band_gap_eV": 3.56, "gap_type": "indirect", "valence_top_at": "Γ", "conduction_bottom_at": "zone-boundary point k = (0, 1, 0)", "least_direct_gap_eV": 3.68, "least_direct_gap_at": "zone-boundary point k = (0, 1, 0)", "band_gap_with_spin_orbit_eV": 3.34, "least_direct_gap_with_spin_orbit_eV": 3.45}, "structure": {"cell": {"a": 8.185, "b": 13.16, "c": 7.405, "beta": 109.97}, "sites": [["Rb", "4g", 0, 0.3446, 0], ["Tl", "4h", 0, 0.182, 0.5], ["Sn", "2a", 0, 0, 0], ["Cl", "4i", 0.2003, 0, 0.7507], ["Cl", "8j", 0.2225, 0.1538, 0.2269]], "relaxed_in": "r²SCAN+rVV10", "starting_structure": "a calculated one from the Alexandria database"}, "ground_state": {"method": "r²SCAN+rVV10", "program": "dft", "energy_above_hull_meV_per_atom": 68, "band_gap_eV": 3.02, "band_gap_with_spin_orbit_eV": 2.79, "magnetic_order": "none"}, "run_times": {"this_property": ["HSE06 single point with band energies, 2 runs (11 atoms): 12 s (18 k-points, bands at 1 k-point) and 20 s (20 k-points, bands at 4 k-points) on 16 vCPUs (Intel Xeon).", "HSE06+SOC single point with band energies (11 atoms, 18 k-points, bands at 1 k-point): 59 s on 16 vCPUs (Intel Xeon).", "Together these used 24 vCPU-minutes."]}}